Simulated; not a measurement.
{"material": "amorphous Al₅₇Si₁₉Lu₁₅Ba₉ oxide", "family": "amorphous high-κ oxides", "design": {"base": "Al", "second": "Ba", "second_percent": 9, "third": "Lu", "third_percent": 15, "fourth": "Si", "fourth_percent": 19, "nitrogen": 0}, "nominal_atomic_percent": {"Al": 22.35, "Ba": 3.53, "Lu": 5.88, "O": 60.78, "Si": 7.45}, "method": "One cell of this glass, which learned potentials quenched from the melt and DFT then relaxed. One cell's values scatter about the glass's. Springs kept the hot anions from pairing. So fast a quench leaves more disorder than a real glass has, and the composition may really crystallise or unmix. VASP then calculated the cells in r²SCAN+rVV10 at one k-point, without spin. A cell counts as relaxed if no force is over 0.15 eV/Å. A learned potential proposes how the ions follow a strain or a field, and directions in which it slides are pinned. That can leave one cell's modulus a fifth too high. The moduli are Voigt's averages, an upper bound. Neighbours are counted within 1.32 times the cation's usual distance to its three nearest anions, and their means are over the cations. The mean bond length averages each kind of bond's median. The formation energy is from the elements' crystals and molecules, whose runs had their own cutoff and k-meshes, with no correction. The electrons' responses are plain r²SCAN's. The spectrum is of independent electrons on a finer mesh, with the empty bands raised by HSE06's shift. Tauc's line is fitted where α is 30,000 to 200,000 per cm, and no gap is given where it ends well below the cells' lowest transitions. The index is at 633 nm, from ε∞ in a finite field, with that spectrum's dispersion.", "check_against_measurements": {"summary": "Against measurements on dense films and bulk glasses of oxides and oxynitrides, this method's mean error, and its root-mean-square error in a change, were: density 1% low and 5% (45 cases); Young's modulus 18% low and 21% (29 cases); index 1% high and 3% (34 cases); dielectric constant κ 3% low and 37% (76 cases); Tauc gap 13% low and 23% (31 cases, and 1 with no value). Over amorphous materials of all sorts, they were 1% high and 2% for 50 bond lengths, and 1% high and 13% for 53 coordination numbers. No formation energy or thermal conductivity was compared.", "properties": {"density": {"bar": "met", "least_change_taken_as_resolved": "12%"}, "Young's modulus": {"bar": "missed, with an error in a change of 21% (23% among films), against a bar of 11% and 64% for predicting no change", "least_change_taken_as_resolved": "26%"}, "refractive index": {"bar": "missed, with an error in a change of 4.1% among films, against a bar of 3.5% and 19% for predicting no change", "least_change_taken_as_resolved": "7%"}, "dielectric constant κ": {"bar": "missed, with an error in a change of 37% (45% among films), against a bar of 15% and 90% for predicting no change", "least_change_taken_as_resolved": "57%"}, "Tauc gap": {"bar": "missed, with an error in a change of 23%, against a bar of 9% and 39% for predicting no change", "least_change_taken_as_resolved": "26%"}, "mean bond length": {"bar": "missed, with an error in a change of 2.7% among films, against a bar of 2% and 22% for predicting no change", "least_change_taken_as_resolved": "4%"}, "mean coordination number": {"bar": "missed, with an error in a change of 13% (15% among films), against a bar of 10% and 69% for predicting no change", "least_change_taken_as_resolved": "17%"}}}, "atoms_in_the_cell": {"Al": 22, "Ba": 3, "Lu": 6, "O": 61, "Si": 8}, "density_g_per_cm3": 4.077, "youngs_modulus_gpa": 100.612, "mean_coordination": 4.795, "mean_bond_length_angstrom": 1.993, "formation_energy_ev_per_atom": -3.252, "static_dielectric_constant": 7.697, "refractive_index": 1.666, "tauc_gap_ev": 5.808, "bulk_modulus_gpa": 69.415, "shear_modulus_gpa": 39.975, "electronic_dielectric_constant": 2.728, "hse06_gap_between_levels_at_gamma_ev": 5.079, "failures": [], "structure_from_the_learned_potential": {"cubic_cell_side_angstrom": 11.077, "positions_angstrom": {"Al": [[4.984, 10.715, 4.937], [10.58, 10.094, 2.843], [3.308, 8.466, 0.603], [9.031, 8.189, 9.626], [8.936, 5.385, 7.854], [3.125, 10.885, 2.336], [7.823, 0.079, 3.803], [6.239, 6.865, 11.072], [4.56, 0.12, 10.716], [5.822, 1.23, 2.319], [1.592, 3.98, 9.042], [8.333, 2.617, 8.91], [7.052, 1.648, 10.774], [2.577, 9.352, 8.859], [10.158, 6.996, 2.952], [3.423, 1.811, 4.661], [0.548, 8.568, 5.247], [7.006, 9.754, 9.5], [3.615, 4.405, 6.769], [2.372, 7.483, 6.87], [1.924, 6.224, 4.141], [0.319, 6.765, 9.234]], "Ba": [[5.232, 7.872, 3.231], [10.356, 3.612, 3.928], [10.789, 0.322, 9.744]], "Lu": [[6.425, 2.832, 4.896], [4.345, 4.141, 3.077], [1.909, 5.386, 0.879], [4.713, 3.504, 10.169], [10.131, 3.812, 11.008], [3.211, 1.242, 7.7]], "O": [[2.347, 2.792, 3.488], [7.296, 5.482, 7.42], [0.529, 0.135, 3.737], [6.632, 2.592, 9.323], [0.579, 6.076, 2.98], [6.538, 4.535, 3.437], [8.969, 1.393, 7.856], [3.182, 9.169, 2.158], [0.504, 2.824, 9.731], [1.167, 5.028, 5.295], [4.944, 4.466, 7.934], [2.116, 1.026, 1.511], [3.493, 8.865, 7.378], [5.347, 9.131, 5.685], [0.79, 5.335, 8.063], [9.099, 4.156, 9.065], [2.6, 3.279, 7.721], [0.269, 9.81, 1.26], [8.312, 2.803, 5.77], [5.47, 7.198, 7.702], [0.772, 3.467, 1.468], [4.621, 0.2, 1.399], [1.935, 10.891, 8.503], [8.723, 6.124, 3.434], [3.539, 9.672, 10.359], [4.073, 1.466, 9.706], [6.127, 10.608, 3.58], [8.198, 0.182, 5.516], [3.254, 5.92, 3.04], [4.766, 1.072, 5.978], [1.708, 7.652, 0.51], [10.608, 8.513, 3.829], [6.868, 6.228, 1.501], [6.393, 11.045, 10.532], [3.478, 0.015, 4.041], [6.001, 5.613, 9.86], [8.689, 9.806, 9.103], [8.785, 1.934, 10.569], [10.771, 8.392, 10.143], [5.792, 9.73, 8.265], [10.541, 1.435, 5.74], [4.843, 2.097, 3.478], [9.601, 6.826, 8.672], [8.757, 4.246, 1.664], [2.147, 7.841, 4.953], [2.033, 1.28, 5.761], [0.261, 5.603, 10.6], [2.83, 4.681, 10.101], [0.586, 10.075, 6.068], [3.205, 6.047, 6.524], [4.173, 3.595, 5.29], [7.318, 8.081, 10.288], [0.399, 7.273, 6.506], [4.692, 7.446, 0.553], [9.867, 5.133, 6.383], [8.929, 10.451, 2.732], [10.073, 7.518, 1.309], [1.742, 7.78, 8.646], [3.352, 3.521, 1.255], [6.011, 2.345, 0.885], [7.345, 1.696, 3.258]], "Si": [[2.099, 2.584, 1.875], [7.741, 5.225, 2.453], [8.972, 1.4, 6.244], [0.299, 5.616, 6.514], [5.94, 5.714, 8.214], [0.703, 0.432, 5.327], [0.195, 8.333, 0.631], [5.134, 8.702, 7.235]]}}, "structure_relaxed_by_dft": {"cubic_cell_side_angstrom": 10.986, "positions_angstrom": {"Al": [[4.983, 10.632, 4.898], [10.52, 10.049, 2.786], [3.273, 8.376, 0.603], [8.949, 8.115, 9.494], [8.839, 5.317, 7.703], [3.089, 10.776, 2.341], [7.807, 0.101, 3.789], [6.186, 6.789, 10.966], [4.517, 0.109, 10.664], [5.815, 1.218, 2.339], [1.569, 3.946, 8.956], [8.283, 2.551, 8.801], [7.007, 1.641, 10.706], [2.54, 9.278, 8.785], [10.029, 6.963, 2.915], [3.386, 1.809, 4.623], [0.506, 8.515, 5.184], [6.955, 9.695, 9.437], [3.543, 4.39, 6.694], [2.353, 7.464, 6.764], [1.893, 6.192, 4.063], [0.302, 6.709, 9.103]], "Ba": [[5.204, 7.775, 3.229], [10.263, 3.522, 3.87], [10.74, 0.314, 9.775]], "Lu": [[6.332, 2.807, 4.988], [4.335, 4.109, 3.021], [1.898, 5.342, 0.868], [4.685, 3.486, 10.112], [10.022, 3.793, 10.913], [3.231, 1.227, 7.651]], "O": [[2.306, 2.742, 3.44], [7.201, 5.461, 7.254], [0.569, 0.139, 3.711], [6.583, 2.528, 9.221], [0.53, 6.037, 2.936], [6.478, 4.518, 3.476], [8.989, 1.258, 7.88], [3.163, 9.064, 2.162], [0.502, 2.794, 9.665], [1.208, 4.962, 5.215], [4.89, 4.413, 7.842], [2.075, 0.972, 1.462], [3.454, 8.855, 7.283], [5.356, 9.051, 5.639], [0.778, 5.276, 7.963], [9.006, 4.111, 8.931], [2.555, 3.255, 7.639], [0.284, 9.725, 1.217], [8.186, 2.729, 5.953], [5.404, 7.176, 7.727], [0.74, 3.423, 1.448], [4.585, 0.208, 1.428], [1.906, 10.821, 8.458], [8.589, 6.145, 3.446], [3.507, 9.586, 10.283], [4.033, 1.46, 9.673], [6.119, 10.536, 3.534], [8.198, 0.103, 5.497], [3.198, 5.879, 2.943], [4.795, 1.081, 5.944], [1.684, 7.576, 0.494], [10.481, 8.486, 3.769], [6.769, 6.141, 1.491], [6.349, 10.953, 10.504], [3.461, 0.002, 4.04], [6.001, 5.519, 9.766], [8.62, 9.733, 9.004], [8.725, 1.943, 10.509], [10.68, 8.312, 10.012], [5.723, 9.719, 8.218], [10.466, 1.453, 5.696], [4.812, 2.072, 3.472], [9.501, 6.76, 8.527], [8.697, 4.219, 1.712], [2.114, 7.81, 4.872], [2.039, 1.273, 5.743], [0.238, 5.574, 10.484], [2.811, 4.671, 9.987], [0.562, 9.992, 6.053], [3.225, 6.047, 6.435], [4.094, 3.577, 5.23], [7.251, 8.009, 10.197], [0.367, 7.199, 6.403], [4.627, 7.329, 0.522], [9.787, 5.039, 6.249], [8.895, 10.496, 2.631], [9.926, 7.469, 1.267], [1.729, 7.711, 8.53], [3.33, 3.457, 1.206], [5.991, 2.358, 0.919], [7.319, 1.736, 3.334]], "Si": [[2.068, 2.531, 1.83], [7.657, 5.191, 2.481], [8.925, 1.318, 6.275], [0.302, 5.544, 6.411], [5.883, 5.663, 8.125], [0.713, 0.434, 5.306], [0.171, 8.244, 0.594], [5.094, 8.665, 7.193]]}}, "run_times": ["melt and quench on the learned potential PET-MAD-S 1.6 (with VASP's single points, to correct its pressure), 6 runs (97 to 100 atoms): 5,045 to 8,694 s each on 4 vCPUs (AMD EPYC).", "r²SCAN+rVV10 relaxation in VASP, 6 runs (97 to 100 atoms): 695 to 1,585 s each on 16 vCPUs (AMD EPYC, Intel Xeon).", "r²SCAN response to a field in VASP, 4 runs (99 to 100 atoms): 1,557 to 2,490 s each on 16 vCPUs (AMD EPYC).", "r²SCAN+rVV10 force constants in VASP, 4 runs (99 to 100 atoms): 661 to 1,089 s each on 16 vCPUs (AMD EPYC, Intel Xeon).", "r²SCAN+rVV10 elastic constants in VASP, 6 runs (97 to 100 atoms): 758 to 1,452 s each on 16 vCPUs (AMD EPYC, Intel Xeon).", "HSE06 levels in VASP, 4 runs (99 to 100 atoms): 201 to 259 s each on 16 vCPUs (AMD EPYC, Intel Xeon).", "r²SCAN optical spectrum in VASP, 4 runs (99 to 100 atoms): 340 to 765 s each on 16 vCPUs (AMD EPYC, Intel Xeon)."]}